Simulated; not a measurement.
{"formula": "Ta3Se4", "space_group": "C2/m", "property": "relaxed structure and formation energy", "method": {"name": "r²SCAN", "program": "dft", "known_error": "On compounds other than oxides and halides in our tests, it missed measured formation enthalpies by 0.06 eV per atom and volumes by 1.6% on average. Its competing phases and elements may have used any of our builds. Put on one zero, their energies agreed within 0.13 meV per atom in nine of ten, but about one magnetic run in fifty ended in another state."}, "notes": ["A learned potential took the relaxation's first steps, and DFT finished it. No distortion of lower symmetry was looked for, except any that an order of spins or orbitals brings, so the crystal may be unstable against one.", "The values with spin–orbit coupling rest on a further run, with no atom moved and the spins started along c. All the others leave it out.", "The hull is built from a list of measured and predicted phases of these elements, in the same method. Most of those were relaxed by a learned potential and then loosely by DFT, which in a few left the potential's cell as it was.", "In our tests the cohesive energies of 22 transition metals missed by 0.4 eV per atom on average, and a compound carries its elements' errors in proportion.", "The states at the Fermi level are averaged over about 0.1 eV.", "A label such as Ta1 counts that element's sites, in the structure's order.", "The formation energy is relative to bcc Ta and trigonal Se.", "The magnetic orders were compared without spin–orbit coupling, which is strong on Ta, and can change which is lowest."], "caution": "Some of these results are doubtful; see the notes after them.", "values": {"formation_energy_eV_per_atom": -0.764, "energy_above_hull_meV_per_atom": 75, "cohesive_energy_eV_per_atom": 5.62, "band_gap_eV": 0.0, "states_at_fermi_level_per_eV_per_atom": 0.42, "unenhanced_sommerfeld_coefficient_mJ_per_K2_per_mol_of_atoms": 1.0, "density_g_per_cm3": 10.25, "volume_Å3_per_atom": 19.88, "magnetic_order": "antiferromagnetic", "kind_of_order_is_decided_in_this_method": true, "net_moment_μB_per_formula_unit": 0.0, "formation_energy_with_spin_orbit_eV_per_atom": -0.76, "band_gap_with_spin_orbit_eV": 0.0, "states_at_fermi_level_with_spin_orbit_per_eV_per_atom": 0.43, "dimensions_of_bonding": 3, "is_polar": false, "nearest_neighbours_Å": {"Ta–Se": 2.57}, "neighbours": {"Ta1": "6 Se (2 at 2.59 and 4 at 2.65 Å) and 4 Ta (2 at 3.35 and 2 at 3.40 Å) [TaSe₆ octahedron, angles 80 to 100°]", "Ta2": "6 Se at 2.57 to 2.86 Å and 5 Ta (2 at 2.83, 1 at 3.35 and 2 at 3.40 Å) [TaSe₆ octahedron, uneven bonds, angles 76 to 113°]", "Se1": "4 Ta (2 at 2.57, 1 at 2.58 and 1 at 2.59 Å)", "Se2": "5 Ta (2 at 2.65, 2 at 2.77 and 1 at 2.86 Å)"}, "lowest_mixture_of_other_formulas": [{"formula": "Ta7Se12", "space_group": "C2/m", "share_of_atoms": 0.74, "formation_energy_eV_per_atom": -0.907, "structure_is_by_analogy": true}, {"formula": "Ta3Se2", "space_group": "Aem2", "share_of_atoms": 0.26, "formation_energy_eV_per_atom": -0.63, "structure_is_by_analogy": true}], "energy_above_that_mixture_meV_per_atom": 71}, "structure": {"cell": {"a": 14.132, "b": 3.401, "c": 6.351, "beta": 114.28}, "sites": [["Ta", "2a", 0, 0, 0], ["Ta", "4i", 0.2563, 0, 0.3282], ["Se", "4i", 0.1018, 0, 0.4455], ["Se", "4i", 0.3615, 0, 0.0271]], "relaxed_in": "r²SCAN", "before_relaxation": {"source": "a guess, made by putting other elements into another crystal's structure, and relaxing or resizing it with learned potentials", "space_group": "C2/m", "cell": {"a": 14.044, "b": 3.379, "c": 6.396, "beta": 114.68}, "sites": [["Ta", "2a", 0, 0, 0], ["Ta", "4i", 0.2554, 0, 0.3262], ["Se", "4i", 0.1004, 0, 0.4444], ["Se", "4i", 0.3616, 0, 0.0291]]}}, "notes_on_the_results": {"notes": ["Through its 6 Se, Ta1 shares faces with 2 Ta, edges with 2 Ta, and corners with 12 Ta (Ta–Se–Ta 124 to 130°). Through its 6 Se, Ta2 shares a face with 1 Ta, edges with 6 Ta, and corners with 6 Ta (Ta–Se–Ta 124 to 130°).", "The crystal lies 75 meV per atom above another structure of this formula, one built by analogy with a form of Nb₃Se₄, in space group P6_3/m. That structure has a formation energy of −0.840 eV per atom and 21.7 Å³ per atom, and is listed with 14 atoms in its primitive cell. On its own mesh of k-points, that structure's gap is zero in r²SCAN.", "The relaxed crystal is itself among the listed phases, one built by analogy with a form of V₃Se₄.", "Only some starts reach its moments, and DFT often gives such a metal moments that the real one lacks, so this one's may not be real."]}, "run_times": {"relaxation_and_ground_state": ["The learned potential PET-MAD, first guess at the structure, which DFT may not use (7 atoms): 12 s on 4 vCPUs (AMD EPYC).", "r²SCAN single point, 9 runs (7 atoms): from 9 s (288 k-points, light settings) to 22 s (288 k-points, spin-polarised, light settings) on 4 vCPUs (AMD EPYC), summing to 2.2 min.", "r²SCAN single point, 9 runs: from 9 s (14 atoms, 144 k-points, spin-polarised, light settings) to 1.8 min (28 atoms, 216 k-points, spin-polarised) on 16 vCPUs (AMD EPYC), summing to 4.7 min.", "r²SCAN relaxation, 5 runs (6 steps): from 13 s (7 atoms, 288 k-points) to 1.7 min (28 atoms, 80 k-points, spin-polarised) on 16 vCPUs (AMD EPYC), summing to 3.1 min.", "r²SCAN single point with band energies (14 atoms, 432 k-points, bands at 454 k-points, spin-polarised): 1.7 min on 16 vCPUs (AMD EPYC).", "r²SCAN single point with density of states (14 atoms, 80 k-points, 640-point k-mesh for the density of states, spin-polarised): 32 s on 16 vCPUs (AMD EPYC).", "r²SCAN+SOC single point with density of states (14 atoms, 80 k-points, 640-point k-mesh for the density of states): 2.8 min on 16 vCPUs (AMD EPYC).", "Together these used 3.6 vCPU-hours."]}}